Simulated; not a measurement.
{"formula": "BaZn2(PO4)2", "space_group": "P2_1/c", "property": "point defect", "of": {"defect": "La on Ba's site"}, "method": {"name": "r²SCAN supercell at one k-point, searched from several starting structures in PBEsol, relaxed in VASP, given its energies by single points in our DFT code, corrected for its size, and set against HSE06's band edges", "program": "VASP 6.6.1 for the supercells' structures, with our DFT code for their energies, our DFT code for the band edges and the permittivity, and pydefect 0.10.1 for the correction", "known_error": "Twenty donors' levels were 0.15 eV from measured ones on average, but the seven deeper than 0.1 eV were 0.4 off and the worst 1.4; formation energies were 0.5 eV off for Schottky and Frenkel pairs, nearly all in halides, and a like calculation of neutral oxygen vacancies was 0.8 eV off. All those tests but the oxygen vacancies' had VASP's energies for the supercells, and not our DFT code's. The cells weren't relaxed again in our DFT code, which would usually change the energies only slightly."}, "notes": ["Charges from +1 to −1 were calculated, in a supercell of 104 atoms whose images lie 12.4 Å apart. There, at one mean-value k-point, away from Γ, VASP relaxed eleven defect structures with PBEsol, and then, with r²SCAN, the best at each charge that the defect held. A relaxation stops, often at its first step in the second functional, once it is predicted to gain under 4 meV more in the first or 8 meV in the second, and that gain is counted. One that runs out of steps may have up to 50 meV left. The size correction (after Kumagai and Oba) uses a static permittivity of 6.7 to 7.2 by axis.", "The remaining notes are on the crystal's structure and ground state.", "The gap in r²SCAN is typically 20 to 30% too narrow, by our tests."], "caution": "Some of these results are doubtful; see the notes after them.", "values": {"host_band_gap_eV": 6.11, "stable_charges": [1, 0], "further_charges_may_be_stable": true, "transition_levels": [{"charges": "+1/0", "above_valence_band_eV": null, "below_conduction_band_eV": null}], "formation_energy_with_fermi_level_at_valence_band_top_eV": {"+1": -2.84, "0": null}, "formation_energy_with_fermi_level_in_mid_gap_eV": 0.22, "growth_for_these_energies": {"favours_the_defect": "most", "chemical_potentials_from_elements_at_0_K_eV": {"La": -5.92, "Ba": -4.88}, "in_equilibrium_with": ["elemental Zn", "solid LaPO₄ from the Materials Project", "solid Zn₃(PO₄)₂ from the Materials Project"]}, "unpaired_electrons": {"+1": 0, "0": 1}}, "structure": {"cell": {"a": 8.594, "b": 9.773, "c": 9.141, "beta": 91.41}, "sites": [["Ba", "4e", 0.2466, 0.0843, 0.1041], ["Zn", "4e", 0.085, 0.6814, 0.0586], ["Zn", "4e", 0.4271, 0.0745, 0.7102], ["P", "4e", 0.0578, 0.0888, 0.742], ["P", "4e", 0.4528, 0.7029, 0.0734], ["O", "4e", 0.0058, 0.0513, 0.3076], ["O", "4e", 0.045, 0.6328, 0.6294], ["O", "4e", 0.0521, 0.1921, 0.6159], ["O", "4e", 0.226, 0.0799, 0.8042], ["O", "4e", 0.297, 0.6528, 0.0096], ["O", "4e", 0.4216, 0.1933, 0.5443], ["O", "4e", 0.4446, 0.6462, 0.6237], ["O", "4e", 0.4947, 0.1111, 0.2962]], "relaxed_in": "r²SCAN", "starting_structure": "a measured one from the Crystallography Open Database"}, "ground_state": {"method": "r²SCAN", "program": "our DFT code", "energy_above_hull_meV_per_atom": 0, "magnetic_order": "none"}, "notes_on_the_results": {"notes": ["Aligned by the mean electrostatic potential, HSE06's valence-band top lies 0.90 eV below r²SCAN's, and its conduction-band bottom 0.41 eV above r²SCAN's, whose gap is 4.81 eV with the supercell's settings. Unless it is said below, a deep level stays put while those edges move, so its depth changes by that edge's shift.", "The formation energies and levels are from single points in our DFT code with r²SCAN, at the same k-point, on the structures that VASP relaxed: the perfect cell's and the defect's at charges of +1, 0 and −1, and also as the trapped electron distorts it. The elements' energies are our DFT code's too, as the chemical potentials are. The structures, the spins, the orbitals that decide which states count and the relaxation that follows a capture are VASP's. So are r²SCAN's own gap and band edges above.", "It isn't known whether the defect can turn negative.", "At a charge of +1, it has 8 O at 2.52 to 3.23 Å, where Ba had 8 O at 2.71 to 3.29 Å. At a charge of 0 the defect has the localised electron. 100% of its orbital is on one La. The La's 8 bonds to O, of 2.52 to 3.23 Å, lengthen by between 0.09 and 0.16 Å.", "The following capture's numbers are only for information, and aren't settled, since the energy of one of its two charges isn't. At a charge of 0 the defect can capture a hole from the valence-band top, which frees 3.83 eV. The atoms then move, by 3.4 amu^½ Å in mass-weighted distance, and give 1.14 eV to phonons, so the emission peaks at 2.69 eV. Of that relaxation, 0.40 eV is the correction for the cell's size, mostly for the ions' polarisation beyond it. The motion and its forces are only those within the cell. By the forces that set off that motion, the phonons' mean energy is 66 meV, and so the Huang–Rhys factor is 17. That makes the band 0.64 eV wide at half its height in the cold, and 0.70 eV at 300 K. The two states' parabolas cross 1.6 eV up, which is the classical barrier to capture without light. Any error in HSE06's gap passes into these energies.", "Where La has a partly filled d or f shell, its levels are less sure, since r²SCAN misplaces such a shell. At a charge of −1 the extra electrons spread widely from each of the search's usual starting structures that settled in PBEsol, whose conduction band lies too low. So four distorted starting structures were relaxed again at a k-point where that band lies 0.47 eV higher. The lowest structure that kept those electrons localised was relaxed in r²SCAN at the usual k-point, and kept them there too.", "At a charge of 0 the electron settles on La, whose empty 4f levels r²SCAN puts too low, so that charge's energy and levels aren't settled.", "These numbers aren't settled, and are only for information. With the Fermi level at the valence-band top, the formation energy came out at 0.99 eV at a charge of 0. A localised carrier's energy is from an orbital of the distorted cell without it, and moves with its band edge from r²SCAN to HSE06. Counted from the valence-band top, the runs put the level (+1/0) at 3.83 eV.", "With the Fermi level at the valence-band top, the formation energy is 8.22 eV at a charge of −1. By these runs that charge is never stable, and in a larger cell the defect may not keep it.", "O₂ is taken as no richer than at 1000 K and 1 bar, and all else is at 0 K. With the Fermi level less than 2.84 eV above the valence-band top its energy is below zero, so it would form until it had pushed the Fermi level back.", "Only the nearest neighbours are listed, so longer bonds may be left out. HSE06 often makes so wide a gap too narrow, by a few tenths of an eV or, in the widest, by over 2 eV, so levels may lie further from one edge or both than is given, and one just inside the true gap may be missed. The edges' error also passes into the formation energies of charged states, and of those with a shallow or localised carrier.", "Since r²SCAN puts La's 4f levels too low, the charge of 0 may not be stable at all."]}, "run_times": {"this_property": ["Our DFT code, r²SCAN single point (52 atoms, 16 k-points): 14 s on 16 vCPUs (AMD EPYC).", "Our DFT code, r²SCAN single point, 5 runs (104 atoms, 1 k-point): from 41 s (charged cell) to 2.2 min (spin-polarised) on 4 vCPUs (Intel Xeon), summing to 7.5 min.", "Our DFT code, HSE06 single point (52 atoms, 8 k-points): 2.9 min on 32 vCPUs (AMD EPYC).", "Our DFT code, r²SCAN single point with band energies (52 atoms, 36 k-points, bands at 4 k-points): 22 s on 16 vCPUs (AMD EPYC).", "Our DFT code, r²SCAN single point with band energies (52 atoms, 36 k-points, bands at 12 k-points): 2.1 min on 4 vCPUs (Intel Xeon).", "Our DFT code, r²SCAN DFPT Γ-point phonons, permittivity and Born charges with their ground state (52 atoms, 16 k-points, further k-points of its own for the field's response): 4.6 min on 16 vCPUs (AMD EPYC).", "pydefect, finite-size charge corrections, 18 runs: 2 to 4 s each on 4 vCPUs (AMD EPYC), summing to 49 s.", "Its runs, timed or not, include those on the perfect crystal, and any on an element, but not those behind its hull of competing phases."]}}